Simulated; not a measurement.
{"formula": "Ca3CuSn3", "space_group": "C2/m", "property": "plasma frequency and Fermi velocity", "method": {"name": "r²SCAN", "program": "The DFT code and BoltzTraP2 26.3.1", "known_error": "In our tests on 28 metals, its plasma frequencies missed the measured ones by 13% in the median and were mostly too high, most of all in the magnets Fe and FeSn, at 1.7 and 2.6 times the measured."}, "notes": ["BoltzTraP2 interpolated the bands from 426 irreducible k-points. The sums over the Fermi surface are at 300 K, without spin–orbit coupling. The plasma frequency is Drude's, unscreened. All electrons are taken to have one mean free path λ, which isn't calculated. Correlations that make electrons heavier are left out."], "structure": {"cell": {"a": 11.226, "b": 4.65, "c": 15.263, "beta": 109.96}, "sites": [["Ca", "4i", 0.0387, 0, 0.3875], ["Ca", "4i", 0.0943, 0, 0.9176], ["Ca", "4i", 0.2439, 0, 0.2341], ["Cu", "4i", 0.2552, 0, 0.6034], ["Sn", "4i", 0.3594, 0, 0.4568], ["Sn", "4i", 0.3816, 0, 0.9227], ["Sn", "4i", 0.4609, 0, 0.7588]], "relaxed_in": "r²SCAN", "starting_structure": "a calculated one from the Alexandria database"}, "values": {"plasma_frequency_eV": 2.6, "rms_fermi_velocity_1e5_m_per_s": 5.19, "resistivity_times_mean_free_path_1e-16_ohm_m2": 39.4, "lowest_plasma_frequency_eV": 1.75, "highest_plasma_frequency_eV": 3.53, "resistivity_times_mean_free_path_along_best_axis_1e-16_ohm_m2": 23.0, "resistivity_times_mean_free_path_along_worst_axis_1e-16_ohm_m2": 77.7}, "ground_state": {"method": "r²SCAN", "program": "dft", "energy_above_hull_meV_per_atom": 0, "magnetic_order": "none"}, "notes_on_the_results": {"notes": ["The plasma frequency is 3.53 eV along b, 2.17 at 9° from the normal to the bc plane and 1.75 at 9° from c, with a root mean square of 2.60. On their own k-mesh, these sums have 0.26 states per eV and atom at the Fermi level.", "The resistivity times λ is 23.0 × 10⁻¹⁶ Ω m² along b, 50.6 at 10° from a and 77.7 at 10° from the normal to the ab plane, with a harmonic mean of 39.4."]}, "run_times": {"this_property": ["r²SCAN single point with band energies, 5 runs (14 atoms, 144 k-points): from 19 s (bands at 64 k-points) to 68 s (bands at 426 k-points) on 16 vCPUs (AMD EPYC), summing to 3.7 min.", "BoltzTraP2, band interpolation and Boltzmann transport, 3 runs (14 atoms, 6 bands): from 2 s (64 irreducible k-points) to 3 s (426 irreducible k-points) on 4 vCPUs (Intel Xeon), summing to 7 s.", "Together these used 60 vCPU-minutes."]}}